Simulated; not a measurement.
{"formula": "VC10N2H8F3", "space_group": "I222", "property": "magnetocrystalline anisotropy and orbital moments", "method": {"name": "r²SCAN with spin–orbit coupling, in the projected form, by second variation", "program": "dft", "known_error": "Our tests hardly cover such a crystal, and so don't give its error. r²SCAN has no unique form for spins that can tilt. On 60 random magnets with small cells, in the DFT code but with older PAW data and coarser k-meshes, the spin–orbit part in its multicollinear form, which we trust less, differed from the projected form's by a median of 21%, and had the other sign for 6. In the projected form, second variation came within 10% of self-consistent runs for 56 of the 58 of those that had both."}, "notes": ["The anisotropy is for 0 K, and includes the dipolar energy. We haven't tested the orbital moments against measurements.", "The remaining notes are on the crystal's structure and ground state.", "Without a U, the gap in r²SCAN+rVV10 of a compound with moments on an open d shell can be several times too narrow.", "r²SCAN+rVV10 can choose the wrong magnetic order, or give one to a crystal that really has none."], "caution": "Some of these results are doubtful; see the notes after them.", "structure": {"cell": {"a": 3.846, "b": 10.69, "c": 11.283}, "sites": [["N", "4i", 0, 0, 0.1877], ["H", "8k", 0.1985, 0.1888, 0.4164], ["H", "8k", 0.1913, 0.1794, 0.1954], ["V", "2a", 0, 0, 0], ["C", "4i", 0, 0, 0.4348], ["C", "8k", 0.1066, 0.1008, 0.2487], ["C", "8k", 0.1069, 0.1054, 0.3712], ["F", "2b", 0.5, 0, 0], ["F", "4g", 0, 0.1743, 0]], "relaxed_in": "r²SCAN+rVV10", "starting_structure": "a measured one from the Crystallography Open Database"}, "values": {"anisotropy_constant_MJ_per_m3": 0.042, "anisotropy_energy_meV_per_magnetic_atom": 0.06, "easy_axis": "b", "hard_axis": "c", "direction_is_clear_of_the_known_error": null, "orbital_moments_μB": {"spins along b": {"V": -0.039}, "spins along a": {"V": -0.03}}}, "ground_state": {"method": "r²SCAN+rVV10", "program": "dft", "energy_above_hull_meV_per_atom": 182, "magnetic_order": "antiferromagnetic"}, "notes_on_the_results": {"notes": ["In the calculated order, spins are opposed in all of the V–V pairs at 3.85 Å. The real crystal's pattern can be another.", "These values may be far off, even in sign, since it is an insulator whose V has 2 of one spin's d orbitals, and none of the other's, over 80% full.", "Spin–orbit coupling is added to the collinear state by second variation. In r²SCAN the spin moments within atomic spheres are V ±1.39 μB. Without spin–orbit coupling, and on a rough k-mesh, the gap is about 1.2 eV.", "The easiest direction comes out as b. Spins along a cost 0.060 meV per magnetic atom more, and along c, the hardest, 0.188. The barrier between the first two is K = 0.042 MJ/m³. In our tests on insulators semilocal functionals have missed by as much as this K, so which direction is easiest is in some doubt. The order has less symmetry than the crystal, and this is for the domain whose spins are reversed by the shortest step along [1 1 −1] and kept by that along [111].", "In meV per magnetic atom, the energy along a less that along b is made of +0.050 from spin–orbit coupling in second variation and +0.010 from the dipolar fields between the atoms (without a sample's shape). Half the change in each element's spin–orbit energy is N +0.000, H +0.000, V +0.038, C +0.000, F +0.012. That splits what two elements cause together equally between them, and would add up to the first part if second order were exact.", "Orbital moments are means over a site's atoms, projected on orthogonalised (Löwdin) atomic orbitals, in second variation, and positive where parallel to the atom's spin.", "The dipolar part is summed over the spin density of the run without spin–orbit coupling. It leaves out each atom's field on itself, taking an atom to be all the points that lie nearest to it. With touching spheres as the atoms, it would be +0.009 meV per magnetic atom, in place of +0.010.", "In its projected form, r²SCAN sees the spin density only along the direction that is being tested, so a tilt of the spins away from that direction has no exchange field.", "The finest k-mesh has 216 points, with a smearing of 0.05 eV. The directions are compared by their free energies at that smearing. The PAW data and the cutoff, of 627 eV, are the defaults of the DFT code."]}, "run_times": {"this_property": ["r²SCAN single point (48 atoms, 3×3×3 k-mesh, spin-polarised): 35 s on 4 vCPUs (Intel Xeon).", "NumPy and SciPy, dipolar sum over the spin density: 39 s on 4 vCPUs (Intel Xeon).", "r²SCAN single point with force-theorem magnetic anisotropy, continued from the converged state (48 atoms, 3×3×3 k-mesh, 6×6×6 k-mesh for the non-self-consistent bands, spin-polarised): 7.3 min on 4 vCPUs (Intel Xeon).", "Together these used 34 vCPU-minutes."]}}